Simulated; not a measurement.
{"fragment": "Mo(CH3C(CH2)(CH3)N)((CH3)3CN)(N(CH3)2)2", "formula": "MoC12H29N4", "face": "tetragonal MoSi₂(112)", "about": "Part of a network of reactions for the thermal atomic layer deposition of MoSi2 on itself. The slab was cut from the crystal at rev-vdW-DF2's lattice (a = 3.215, c = 7.867 Å), and is 8.3 Å thick, with its lowest 57% of atoms held and Si outermost. In rev-vdW-DF2 it had the lowest surface energy of 19 endings of 9 low-index faces that aren't polar, each in its smallest cell, at chemical potentials midway between those of the film's equilibria with its two neighbouring solids. In rev-vdW-DF2's tests of this slab with Cl, CO and an adatom, a finer k-mesh than the energies' moved an energy of adsorption by up to 0.02 eV (1.8%), a wider cell (where the site was the same) by 0.03 eV (2.3%), and more held layers by 0.09 eV (7.4%), where the percentages are of those energies' mean size. Its outer atoms shift off their symmetric places, in patterns that lie within 0.02 eV a cell of one another. The film is taken to be this form of the crystal, though it may grow in another, or be amorphous.", "method": "Plane-wave PAW DFT. rev-vdW-DF2 made the structures and vibrations, from starts that learned potentials proposed, and r²SCAN+rVV10, optB88-vdW and RPBE are single points on those structures. optB88-vdW is close kin to rev-vdW-DF2, so their agreement shows little, and RPBE has no dispersion, so it binds large fragments too weakly. A star marks what is adsorbed. Each fragment is alone in its cell on a clean face, where a film that grows is crowded and rough. Energies are electronic, with no zero-point energy unless they say so. The slab is Mo32Si80, with its lowest 64 atoms held, in a cell of 1.65 nm² by 27.5 Å, with a dipole correction. Its k-mesh is 2×2 shifted for structures and 2×2 shifted for energies, which are extrapolated from a Gaussian smearing of 0.2 eV. Each energy had a search for lower electronic states. rev-vdW-DF2's also tested for a magnet, and the other methods have spin only where it found one. Free molecules and solids were relaxed in rev-vdW-DF2 too, in cells and meshes of their own, and each method has one cutoff for them and the slab. Atoms count as bonded within 1.22 times the sum of their covalent radii plus 0.1 Å, and hollows of different stacking aren't told apart. Wavenumbers are with the slab held still, so by the reduced mass the stretch of a bond to one of its atoms is too low, by up to about half where that atom is much the lighter.", "search": "The learned potential PET-MAD relaxed 112 starts, which were made by docking it at random sites. It then tried 96 changes to the lowest. Another learned potential relaxed 144 more starts. DFT relaxed 5 of the proposed structures. Its state came from none of those searches' starts, but from a second search or a saddle's descent.", "known_errors": ["Against 9 binding energies of H, O and small molecules on Ru, Rh and Ir, derived from measurements, the mean absolute error was 0.33 eV (29% of the mean size) in rev-vdW-DF2, 0.49 (43%) in r²SCAN+rVV10, 0.33 (29%) in optB88-vdW and 0.29 (25%) in RPBE. In rev-vdW-DF2, all of them were too strong. RPBE's error is mostly that of NH₃ and two alkanes, which it binds too weakly or not at all. In rev-vdW-DF2, 7 differences between them of over 0.2 eV (0.61 on average) were 25% off, and 100% had the right sign. So rev-vdW-DF2 missed our pass mark (0.2 eV and 25%, with differences under 50% off and 85% right in sign). Trends between faces are barely tested. No measured case had a halogen, a precursor or a large ligand, or was on Mo or a compound.", "In all 26 whole reactions that were checked against tabulated enthalpies (of metal halides, carbonyls and RuO₄), all four methods put the way from the gaseous precursor to the film too far uphill, by a mean 1.6 to 1.9 eV a molecule (47% to 57% of the mean size). Their spread doesn't show this error, and how it's shared among the steps is unknown.", "A random 75 early fragments were searched again, about three times as hard and from another seed. In rev-vdW-DF2 that found a state over 0.1 eV lower (3% of a mean formation energy) in 6 of them, by at most 0.8 eV. The larger ones among them had had about 50 to 65 starts on PET-MAD, where later ones have 112."], "first_starts_that_became_something_else_on_PET-MAD": {"Mo(CH3C(CH2)(CH3)N)((CH3)3CN)(N(CH3)2)* + N(CH3)2*": 20, "Mo(cyclo[C(CH3)2CH2N])((CH3)3CN)(N(CH3)2)2*": 6, "Mo((CH3)3CN)2(CH3NCH2)(N(CH3)2)*": 2, "Mo(CH3C(CH2)(CH3)N)(N(CH3)2)2* + (CH3)3CN*": 2, "others": 9}, "formation_energy_eV": {"reaction": "Mo(solid) + 12 CH4(g) + 4 NH3(g) → Mo(CH3C(CH2)(CH3)N)((CH3)3CN)(N(CH3)2)2* + 15.5 H2(g)", "rev-vdW-DF2": 7.38, "r²SCAN+rVV10": 8.47, "optB88-vdW": 6.81, "RPBE": 13.21, "range": "6.40 eV, 71% of their mean size (1.66 eV without RPBE)", "signs": "agree"}, "in_rev-vdW-DF2": {"bonded": "Mo to 1 Mo and 3 Si; C to 1 Si; N to 1 Si (×3)", "bonds_to_the_slab_Å": {"Mo1–Mo(s)": [2.74], "Mo1–Si(s)": [2.79, 2.81, 2.96], "C2–Si(s)": [1.93], "N14–Si(s)": [1.86], "N28–Si(s)": [1.74], "N42–Si(s)": [1.82]}, "own_bonds_Å": {"C2–C5": 1.55, "C5–C6": 1.53, "C5–C10": 1.54, "Mo1–N14": 1.91, "C5–N14": 1.5, "C15–C19": 1.53, "C19–C20": 1.54, "C19–C24": 1.54, "Mo1–N28": 2.0, "C19–N28": 1.49, "Mo1–N33": 1.98, "C29–N33": 1.45, "N33–C34": 1.45, "Mo1–N42": 2.54, "C38–N42": 1.47, "N42–C43": 1.48}, "bader_charge_e": -2.39, "bader_charges_e": {"Mo1": 1.54, "C2": -0.62, "C5": 0.35, "C6": 0.01, "C10": 0.02, "N14": -1.41, "C15": 0.03, "C19": 0.36, "C20": 0.01, "C24": 0.01, "N28": -1.5, "C29": 0.33, "N33": -1.06, "C34": 0.35, "C38": 0.31, "N42": -1.35, "C43": 0.29}, "work_function_eV": {"clean": 4.59, "with_it": 3.61}, "d_band_centre_of_the_bonded_atoms_when_clean_eV": -0.27, "largest_move_of_a_slab_atom_Å": 0.64, "poses_and_their_eV_above_it_on_the_structures_mesh": [["Mo to 1 Mo and 3 Si; C to 1 Si; N to 1 Si (×3)", 0.0], ["Mo to 1 Mo and 1 Si; C to 1 Si; N to 1 Si (×2)", 0.16], ["Mo to 1 Mo and 3 Si; C to 1 Si; N to 1 Si (×3)", 0.32], ["Mo to 4 Si; C to 1 Si; N to 1 Si (×3)", 0.58], ["Mo to 4 Si; C to 1 Si; N to 1 Si (×4)", 1.03]], "structure_Å": "Mo1 0.00 0.00 1.71; C2 -4.23 1.05 2.06; H3 -4.56 0.01 2.24; H4 -4.96 1.69 2.59; C5 -2.81 1.28 2.65; C6 -2.59 2.78 2.85; H7 -2.70 3.33 1.90; H8 -3.32 3.17 3.56; H9 -1.58 2.98 3.24; C10 -2.72 0.62 4.03; H11 -1.71 0.74 4.46; H12 -2.95 -0.45 3.99; H13 -3.43 1.10 4.71; N14 -1.77 0.72 1.73; C15 1.17 1.95 4.32; H16 1.44 2.67 5.11; H17 0.07 1.87 4.30; H18 1.59 0.98 4.60; C19 1.72 2.43 2.97; C20 3.25 2.41 3.03; H21 3.60 3.07 3.84; H22 3.69 2.78 2.09; H23 3.64 1.40 3.22; C24 1.26 3.89 2.76; H25 1.50 4.49 3.65; H26 1.79 4.35 1.90; H27 0.18 3.95 2.57; N28 1.22 1.57 1.86; C29 2.57 -1.13 2.86; H30 2.86 -2.20 2.82; H31 2.92 -0.66 1.93; H32 3.11 -0.67 3.71; N33 1.13 -0.99 3.00; C34 0.66 -1.47 4.28; H35 1.07 -0.85 5.11; H36 -0.43 -1.42 4.34; H37 0.99 -2.50 4.47; C38 -2.55 -2.36 2.37; H39 -3.17 -1.54 1.97; H40 -3.01 -3.32 2.06; H41 -2.53 -2.32 3.47; N42 -1.17 -2.26 1.85; C43 -0.43 -3.45 2.33; H44 -0.63 -3.60 3.40; H45 -0.77 -4.36 1.80; H46 0.65 -3.32 2.17; Mo(s) 0.31 -0.22 -1.00; Si(s) -2.00 0.73 -0.12; Si(s) 1.61 1.67 0.17; Si(s) -1.09 -2.19 0.03; Si(s) -4.46 1.29 0.16"}, "run_times": ["a search for a fragment's poses with the learned potential PET-MAD (158 atoms): 1,533 s on 16 vCPUs (AMD EPYC).", "relaxations with a learned potential, and not DFT (158 atoms): 43 s on one shared H100.", "rev-vdW-DF2 relaxation of a slab, 6 runs (112 to 158 atoms): 64 to 1,371 s each on 16 vCPUs (AMD EPYC, AMD EPYC 9755).", "rev-vdW-DF2 single point on a slab, with a search for lower electronic states, 3 runs (112 to 158 atoms): 41 to 556 s each on 16 vCPUs (AMD EPYC, AMD EPYC 9755).", "r²SCAN+rVV10 single point on a slab, with a search for lower electronic states, 2 runs (112 to 158 atoms): 120 to 289 s each on 16 vCPUs (AMD EPYC, AMD EPYC 9755).", "optB88-vdW single point on a slab, with a search for lower electronic states, 2 runs (112 to 158 atoms): 40 to 117 s each on 16 vCPUs (AMD EPYC, Intel Xeon Platinum 8488C).", "RPBE single point on a slab, with a search for lower electronic states, 2 runs (112 to 158 atoms): 36 to 71 s each on 16 vCPUs (AMD EPYC, AMD EPYC 9755).", "rev-vdW-DF2 force constants of an adsorbate by finite differences in the DFT code, 8 runs (158 atoms): 1,416 to 2,103 s each on 16 vCPUs (AMD EPYC 9755)."]}